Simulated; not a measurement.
{"material": "amorphous SiO₂/largely crystalline HfO₂ with an oxide layer of 50% Al and 50% Po", "family": "dipole layers between amorphous silica and largely crystalline hafnia", "design": {"dopant": "Al", "codopant": "Po", "share": 50}, "added_cations_1e14_per_cm2": {"Al": 3.63, "Po": 3.63}, "method": "Learned potentials made this structure. NEP89 quenched the two films, and PET-MAD relaxed them, and then, with every mass set to 25 u, melted the middle of the stack at 5000 K, held it at 3200 K for 4.5 ps, cooled it to 1400 K in 9 ps and then to 100 K, and relaxed it. r²SCAN at 500 eV (PAW, Γ point, dipole correction) then relaxed it for up to 12 steps, towards 0.12 eV/Å. Atoms tagged 0 stayed where the potentials put them, and those tagged 2 moved as one body. The undoped stacks' and crystalline oxides' values were calculated beforehand in the DFT code, with the same PAW files. A threshold shift is the vacuum step of a blank, which is the same stack with a layer of HfO₂, less this stack's.", "check_against_measurements": "This method missed its check: for six elements, differences between mean shifts were 0.32 V off, where 0.25 was allowed and predicting no change gives 0.44. That supports a large change's direction, and not its size. The other quantities are unchecked. Measured with Al alone, in other stacks: +40 mV for each 10¹⁴/cm² (Suarez-Segovia et al., IEEE Electron Device Letters), and +0.12 V for 0.56 nm of its oxide (Zheng et al., IEEE Transactions on Electron Devices, 2022). No measured shift was compared for Po.", "limits": "There is no silicon channel, gate metal or fixed charge, and the layer was put at the interface by hand. The potentials have no explicit long-range electrostatics. PET-MAD's energies favour large dipoles more than r²SCAN's do, so it probably exaggerates differences between layers. The slab's free faces can set its gap. The melt's height is fixed by an assumed volume for each oxide, which the added thickness mostly repeats.", "note": "This is one small glass. Its step scatters from glass to glass by 0.6 to 1.2 V, depending on the layer, so only the mean of many is a prediction. A state's shares are as the DFT code divides it among the atoms, and another division would give other shares.", "zero_of_the_shifts": "The blank only adds HfO₂ to HfO₂, which should shift nothing, yet its vacuum step lies 0.26 ± 0.05 V from that of the stack with no layer, for an unknown cause. So the zero of these shifts is unsure by about that much, and those from the blank were mostly more negative than the measured ones.", "threshold_shift_of_all_cells_V": {"mean": -0.625, "standard_error": 0.078, "cells": 123, "mean_from_the_stack_with_no_layer": -0.358}, "r2SCAN": {"vacuum_step_hafnia_less_silica_eV": -0.073, "slab_gap_eV": 2.078, "highest_filled_state_shares": {"O": 0.96, "Si": 0.0, "Hf": 0.04, "Po": 0.0, "Al": 0.0}, "lowest_empty_state_shares": {"O": 0.47, "Si": 0.01, "Hf": 0.01, "Po": 0.5, "Al": 0.01}, "threshold_shift_V": -1.851, "largest_force_left_eV_per_angstrom": 0.031, "dopants": {"Al": {"effective_coordination_number": 4.28, "oxygen_bond_angstrom": 1.802, "share_of_its_oxygens_on_Si": 0.12, "share_of_its_oxygens_on_Hf": 0.69}, "Po": {"effective_coordination_number": 3.33, "oxygen_bond_angstrom": 2.031, "share_of_its_oxygens_on_Si": 0.25, "share_of_its_oxygens_on_Hf": 0.42}}, "Si_O_Si_bridges": 44, "oxygens_on_one_Si": 8, "O_O_bonds": 0}, "structure_from_the_learned_potentials": {"cell_angstrom": [10.5, 10.5, 29.0], "elements": "O O O O O Si O Si O O O O Si O Si O Si O Si O O O O Si O Si Si Si O Si O O O Si O Si Si O Si Si O O Si O O Si O Si O O O O O O O Si Si O O O O Si O O O O O O Si O O Si O O O O Hf O Hf Hf Hf Hf O O O O O O O Hf O O O O O O Hf O Hf Hf O O O O O O Hf O O O O Hf O Hf O O O Hf O Hf O O O O Hf O O O O O Hf Hf Hf O O Hf Hf O O Hf O Hf Hf Hf O O O Po O Al O O O O O O O O O Po Al Po Al O Al Po", "tags": "1110100010101001100111111110100100011111110100100011001110100000010000101121112222212122212111212212111121221121212122222211221222121111121121121111111111111111111111", "positions_angstrom": [[4.295, 1.825, 10.304], [2.662, 7.775, 9.996], [4.836, 6.49, 10.831], [7.817, 4.798, 8.045], [0.137, 4.164, 12.094], [1.522, 1.25, 6.294], [5.402, 3.393, 7.788], [4.64, 0.647, 6.425], [3.554, 6.954, 15.374], [2.52, 8.545, 5.474], [3.877, 4.276, 9.867], [1.077, 5.396, 6.775], [4.5, 0.441, 9.536], [9.558, 6.74, 8.006], [8.636, 4.002, 6.888], [9.576, 0.906, 9.298], [3.241, 6.822, 11.177], [3.071, 0.876, 6.18], [10.462, 2.067, 8.647], [5.692, 5.41, 14.517], [3.339, 7.376, 12.688], [7.406, 6.514, 9.822], [4.108, 1.014, 14.242], [0.287, 5.618, 11.254], [4.504, 3.621, 12.332], [10.306, 8.491, 12.36], [8.077, 9.996, 14.094], [1.106, 8.886, 6.191], [7.01, 5.6, 12.259], [4.436, 5.568, 5.793], [0.708, 10.421, 5.731], [0.6, 3.003, 9.778], [4.964, 9.688, 5.791], [10.241, 6.297, 6.586], [1.336, 2.779, 5.688], [6.696, 9.775, 11.58], [7.072, 4.881, 13.726], [8.012, 10.477, 10.963], [3.726, 3.124, 11.038], [9.565, 0.3, 10.794], [1.934, 5.74, 11.177], [9.782, 5.312, 10.011], [2.011, 4.146, 6.321], [10.445, 9.456, 11.031], [1.316, 8.785, 7.818], [4.153, 4.334, 8.272], [8.608, 2.859, 16.932], [5.995, 3.208, 6.264], [0.04, 7.7, 5.808], [4.352, 5.691, 7.414], [10.153, 6.937, 11.933], [2.246, 2.646, 11.674], [7.597, 3.036, 6.158], [9.241, 5.176, 5.919], [3.058, 10.209, 9.382], [0.662, 2.785, 11.354], [6.446, 6.653, 11.131], [9.753, 3.099, 7.63], [6.692, 8.156, 11.695], [5.626, 4.54, 5.399], [3.855, 8.33, 7.713], [4.02, 8.399, 6.083], [4.667, 7.1, 5.347], [5.421, 1.825, 5.659], [1.115, 1.322, 7.839], [5.486, 10.12, 10.547], [2.792, 3.655, 7.674], [5.012, 0.698, 8.009], [2.661, 8.774, 8.735], [3.067, 4.83, 5.279], [8.309, 5.271, 14.652], [8.626, 5.834, 8.974], [1.16, 6.097, 14.349], [5.966, 5.784, 20.059], [2.139, 2.115, 23.72], [1.286, 1.381, 15.346], [3.418, 9.42, 19.551], [5.92, 0.622, 20.053], [7.389, 8.512, 23.293], [2.137, 5.926, 22.198], [0.388, 8.514, 23.296], [0.389, 3.262, 23.295], [7.389, 7.039, 21.905], [7.324, 5.078, 17.658], [0.388, 9.764, 21.711], [9.072, 3.119, 19.845], [0.389, 1.791, 21.905], [5.64, 7.368, 23.719], [0.389, 4.514, 21.712], [5.55, 7.084, 18.582], [9.136, 9.806, 23.666], [8.843, 0.754, 14.725], [1.719, 5.545, 19.791], [2.66, 4.107, 16.054], [9.138, 2.115, 23.719], [9.271, 5.765, 20.007], [3.889, 8.512, 23.296], [7.388, 1.79, 21.905], [8.403, 8.518, 17.059], [5.638, 5.926, 22.197], [4.516, 5.311, 17.794], [2.384, 3.192, 18.79], [6.243, 7.337, 16.598], [9.636, 8.47, 19.068], [2.138, 7.366, 23.721], [9.019, 0.289, 20.083], [5.637, 0.677, 22.195], [9.138, 7.366, 23.72], [6.157, 3.174, 18.951], [1.694, 8.372, 19.734], [3.886, 4.512, 21.714], [0.264, 10.102, 19.245], [7.388, 9.763, 21.709], [0.263, 6.834, 18.91], [3.886, 9.762, 21.712], [0.483, 1.64, 18.278], [2.136, 9.807, 23.669], [2.138, 0.677, 22.196], [0.389, 7.04, 21.906], [9.138, 0.678, 22.194], [5.638, 2.116, 23.72], [5.638, 4.558, 23.671], [5.333, 8.605, 19.904], [10.373, 3.586, 15.398], [7.388, 3.262, 23.296], [3.888, 1.79, 21.906], [3.953, 0.778, 18.224], [3.888, 7.039, 21.909], [7.386, 4.513, 21.712], [2.135, 4.557, 23.672], [7.632, 4.456, 19.682], [9.139, 5.927, 22.196], [7.297, 9.601, 19.717], [0.213, 4.728, 17.935], [2.098, 0.563, 20.061], [5.825, 1.342, 18.178], [2.542, 5.02, 17.85], [9.138, 4.556, 23.669], [7.384, 7.852, 18.68], [9.866, 1.479, 16.353], [5.639, 9.808, 23.668], [0.418, 3.681, 19.658], [9.056, 4.81, 16.492], [3.888, 3.262, 23.296], [9.703, 10.104, 17.146], [3.941, 8.246, 17.92], [9.463, 6.821, 17.005], [4.817, 3.004, 14.402], [7.07, 10.338, 17.81], [2.279, 7.467, 14.115], [5.551, 2.746, 16.485], [7.611, 8.961, 15.24], [1.097, 8.63, 13.307], [1.696, 6.906, 17.368], [6.736, 10.294, 13.138], [6.776, 3.258, 13.769], [2.552, 9.073, 15.211], [10.276, 1.475, 11.756], [1.91, 9.937, 17.79], [5.43, 7.464, 14.802], [5.816, 4.159, 17.502], [1.501, 4.128, 14.404], [2.505, 8.456, 16.943], [9.042, 9.085, 13.136], [2.291, 1.419, 18.431], [2.196, 0.221, 14.017]]}, "structure_after_r2SCAN": {"cell_angstrom": [10.5, 10.5, 29.0], "elements": "O O O O O Si O Si O O O O Si O Si O Si O Si O O O O Si O Si Si Si O Si O O O Si O Si Si O Si Si O O Si O O Si O Si O O O O O O O Si Si O O O O Si O O O O O O Si O O Si O O O O Hf O Hf Hf Hf Hf O O O O O O O Hf O O O O O O Hf O Hf Hf O O O O O O Hf O O O O Hf O Hf O O O Hf O Hf O O O O Hf O O O O O Hf Hf Hf O O Hf Hf O O Hf O Hf Hf Hf O O O Po O Al O O O O O O O O O Po Al Po Al O Al Po", "tags": "1110100010101001100111111110100100011111110100100011001110100000010000101121112222212122212111212212111121221121212122222211221222121111121121121111111111111111111111", "positions_angstrom": [[4.228, 1.84, 10.301], [2.622, 7.764, 9.969], [4.79, 6.529, 10.855], [7.817, 4.798, 8.045], [0.084, 4.202, 12.089], [1.522, 1.25, 6.294], [5.402, 3.393, 7.788], [4.64, 0.647, 6.425], [3.418, 6.992, 15.284], [2.52, 8.545, 5.474], [3.857, 4.294, 9.858], [1.077, 5.396, 6.775], [4.461, 0.467, 9.523], [9.558, 6.74, 8.006], [8.636, 4.002, 6.888], [9.552, 0.925, 9.284], [3.192, 6.863, 11.191], [3.071, 0.876, 6.18], [10.462, 2.067, 8.647], [5.588, 5.681, 14.434], [3.222, 7.501, 12.664], [7.384, 6.528, 9.793], [3.974, 1.296, 14.374], [0.252, 5.666, 11.278], [4.446, 3.666, 12.323], [10.236, 8.565, 12.374], [7.966, 10.101, 14.047], [1.106, 8.886, 6.191], [6.972, 5.62, 12.21], [4.436, 5.568, 5.793], [0.708, 10.421, 5.731], [0.588, 3.015, 9.773], [4.964, 9.688, 5.791], [10.241, 6.297, 6.586], [1.336, 2.779, 5.688], [6.652, 9.803, 11.536], [6.964, 5.045, 13.74], [7.966, 10.511, 10.923], [3.68, 3.152, 11.039], [9.522, 0.338, 10.786], [1.899, 5.761, 11.197], [9.766, 5.336, 10.026], [2.011, 4.146, 6.321], [10.4, 9.496, 11.023], [1.316, 8.785, 7.818], [4.153, 4.334, 8.272], [8.334, 3.037, 16.846], [5.995, 3.208, 6.264], [0.04, 7.7, 5.808], [4.352, 5.691, 7.414], [10.126, 7.006, 11.928], [2.196, 2.678, 11.688], [7.597, 3.036, 6.158], [9.241, 5.176, 5.919], [3.031, 10.215, 9.374], [0.615, 2.827, 11.354], [6.414, 6.68, 11.102], [9.753, 3.099, 7.63], [6.661, 8.185, 11.656], [5.626, 4.54, 5.399], [3.855, 8.33, 7.713], [4.02, 8.399, 6.083], [4.667, 7.1, 5.347], [5.421, 1.825, 5.659], [1.115, 1.322, 7.839], [5.446, 10.133, 10.507], [2.792, 3.655, 7.674], [5.012, 0.698, 8.009], [2.661, 8.774, 8.735], [3.067, 4.83, 5.279], [8.193, 5.477, 14.646], [8.626, 5.834, 8.974], [1.01, 6.215, 14.298], [5.668, 6.061, 20.038], [1.834, 2.422, 23.713], [1.065, 1.542, 15.182], [3.156, 9.744, 19.563], [5.626, 0.897, 20.039], [7.084, 8.82, 23.286], [1.832, 6.234, 22.19], [0.084, 8.821, 23.288], [0.084, 3.57, 23.288], [7.084, 7.347, 21.898], [7.073, 5.292, 17.622], [0.083, 10.072, 21.703], [8.782, 3.402, 19.809], [0.084, 2.098, 21.898], [5.335, 7.675, 23.712], [0.084, 4.822, 21.705], [5.249, 7.38, 18.602], [8.832, 10.114, 23.659], [8.693, 0.897, 14.624], [1.419, 5.861, 19.775], [2.423, 4.269, 16.127], [8.833, 2.422, 23.712], [9.003, 6.026, 19.971], [3.584, 8.82, 23.289], [7.083, 2.097, 21.898], [8.117, 8.752, 17.082], [5.333, 6.234, 22.19], [4.233, 5.593, 17.796], [2.063, 3.478, 18.832], [5.981, 7.6, 16.604], [9.329, 8.762, 19.052], [1.833, 7.673, 23.714], [8.72, 0.584, 20.058], [5.332, 0.984, 22.187], [8.833, 7.673, 23.713], [5.884, 3.438, 18.962], [1.399, 8.696, 19.657], [3.581, 4.82, 21.707], [-0.041, 10.402, 19.228], [7.083, 10.071, 21.702], [-0.034, 7.132, 18.885], [3.582, 10.07, 21.704], [0.194, 1.906, 18.199], [1.831, 10.115, 23.662], [1.833, 0.985, 22.188], [0.084, 7.348, 21.899], [8.834, 0.985, 22.187], [5.333, 2.424, 23.712], [5.333, 4.866, 23.664], [5.044, 8.889, 19.922], [10.181, 3.781, 15.401], [7.083, 3.569, 23.288], [3.584, 2.098, 21.899], [3.666, 1.084, 18.227], [3.583, 7.346, 21.902], [7.081, 4.821, 21.705], [1.83, 4.864, 23.665], [7.34, 4.738, 19.699], [8.834, 6.234, 22.189], [7.022, 9.873, 19.724], [-0.041, 4.996, 17.91], [1.792, 0.865, 20.043], [5.552, 1.604, 18.187], [2.256, 5.295, 17.878], [8.833, 4.863, 23.661], [7.09, 8.104, 18.713], [9.63, 1.689, 16.305], [5.334, 10.115, 23.661], [0.116, 3.999, 19.7], [8.826, 5.007, 16.531], [3.584, 3.569, 23.289], [9.416, 10.34, 17.116], [3.652, 8.553, 17.923], [9.176, 7.06, 17.031], [4.636, 3.272, 14.454], [6.766, 10.576, 17.789], [2.153, 7.572, 14.116], [5.254, 3.041, 16.5], [7.457, 9.094, 15.188], [1.0, 8.769, 13.343], [1.422, 7.187, 17.326], [6.629, 10.358, 13.068], [6.606, 3.439, 13.896], [2.486, 9.238, 15.251], [10.22, 1.519, 11.745], [1.613, 10.289, 17.732], [5.223, 7.668, 14.808], [5.527, 4.437, 17.543], [1.331, 4.27, 14.465], [2.187, 8.775, 17.015], [8.947, 9.163, 13.111], [1.994, 1.712, 18.424], [2.142, 0.364, 14.051]]}, "run_times": ["melt and quench of 2 cells with the learned potential PET-MAD, 64 runs (166 atoms): 2,505 to 5,119 s each on 4 vCPUs (AMD EPYC, Intel Xeon).", "r²SCAN relaxation, 127 runs (166 atoms): 404 to 3,787 s each on 16 vCPUs (AMD EPYC, Intel Xeon).", "HSE06 single point, 4 runs (166 atoms): 652 to 1,815 s each on 16 vCPUs (AMD EPYC, Intel Xeon)."]}